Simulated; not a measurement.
{"formula": "C10H17NO5S", "space_group": "P-1", "property": "electric field gradients and quadrupole couplings", "method": {"name": "r²SCAN+rVV10", "program": "dft", "known_error": "In our tests on 74 crystals, 83 quadrupole couplings of various elements lay typically 10% from the measured ones, and within 25% four times in five, though small ones can be far off."}, "notes": ["The gradients are for atoms at rest. Vzz is the tensor's principal value of largest size. A coupling is the size of eQVzz/h, for the isotope's tabulated quadrupole moment Q (Stone, IAEA, INDC(NDS)-0833, 2021). A site's number counts its element's sites in the structure's order.", "Our tests had no ²H, and no ¹⁴N in a molecule. Where water or a CH₃, NH₃ or NH₄ group turns, a measured coupling is an average, and can be far smaller.", "The remaining notes are on the crystal's structure and ground state.", "In a crystal of molecules, the gap in r²SCAN+rVV10 was typically 35 to 45% narrower than by G₀W₀ in our tests."], "caution": "Some of these results are doubtful; see the notes after them.", "structure": {"cell": {"a": 7.513, "b": 8.604, "c": 9.879, "alpha": 76.01, "beta": 77.97, "gamma": 69.75}, "sites": [["C", "2i", -0.0008, 0.1143, 0.26], ["C", "2i", 0.1127, 0.7686, 0.8571], ["C", "2i", 0.1714, 0.9762, 0.2055], ["C", "2i", 0.2356, 0.739, 0.4291], ["C", "2i", 0.297, 0.8735, 0.3177], ["C", "2i", 0.3333, 0.4041, 0.1267], ["C", "2i", 0.3621, 0.4631, 0.2477], ["C", "2i", 0.401, 0.967, 0.3688], ["C", "2i", 0.4022, 0.6897, 0.3185], ["C", "2i", 0.4247, 0.0047, 0.7296], ["H", "2i", 0.0221, 0.7043, 0.9344], ["H", "2i", 0.0449, 0.1904, 0.3117], ["H", "2i", 0.0918, 0.9459, 0.6585], ["H", "2i", 0.1085, 0.7119, 0.4194], ["H", "2i", 0.1205, 0.8935, 0.1655], ["H", "2i", 0.1625, 0.8381, 0.9128], ["H", "2i", 0.2371, 0.6723, 0.8157], ["H", "2i", 0.2439, 0.5066, 0.0581], ["H", "2i", 0.2566, 0.0329, 0.1156], ["H", "2i", 0.2645, 0.7214, 0.5355], ["H", "2i", 0.2681, 0.3041, 0.1649], ["H", "2i", 0.3018, 0.0899, 0.387], ["H", "2i", 0.3938, 0.4107, 0.5411], ["H", "2i", 0.3915, 0.8995, 0.7097], ["H", "2i", 0.4472, 0.8992, 0.4705], ["H", "2i", 0.4403, 0.9827, 0.8408], ["H", "2i", 0.4716, 0.3548, 0.0642], ["O", "2i", 0.0583, 0.4311, 0.7049], ["O", "2i", 0.2518, 0.1468, 0.703], ["O", "2i", 0.2751, 0.2813, 0.8881], ["O", "2i", 0.3712, 0.6218, 0.211], ["O", "2i", 0.3815, 0.3785, 0.3648], ["N", "2i", 0.4072, 0.3856, 0.6462], ["S", "2i", 0.2364, 0.318, 0.7459]], "relaxed_in": "r²SCAN+rVV10", "starting_structure": "a measured one from the Crystallography Open Database"}, "values": {"sites": {"C1": {"Vzz_1e21_V_per_m2": -0.51, "asymmetry": 0.84}, "C2": {"Vzz_1e21_V_per_m2": 0.47, "asymmetry": 0.87}, "C3": {"Vzz_1e21_V_per_m2": 0.78, "asymmetry": 0.88}, "C4": {"Vzz_1e21_V_per_m2": 1.94, "asymmetry": 0.23}, "C5": {"Vzz_1e21_V_per_m2": 1.81, "asymmetry": 0.27}, "C6": {"Vzz_1e21_V_per_m2": 1.1, "asymmetry": 0.46}, "C7": {"Vzz_1e21_V_per_m2": -4.03, "asymmetry": 0.92}, "C8": {"Vzz_1e21_V_per_m2": -0.91, "asymmetry": 0.61}, "C9": {"Vzz_1e21_V_per_m2": -5.37, "asymmetry": 0.46}, "C10": {"Vzz_1e21_V_per_m2": 5.28, "asymmetry": 0.14}, "H1": {"Vzz_1e21_V_per_m2": 2.75, "asymmetry": 0.04, "isotope": "2H", "quadrupole_coupling_size_MHz": 0.19, "highest_NQR_line_MHz": 0.144}, "H2": {"Vzz_1e21_V_per_m2": 2.72, "asymmetry": 0.03, "isotope": "2H", "quadrupole_coupling_size_MHz": 0.188, "highest_NQR_line_MHz": 0.142}, "H3": {"Vzz_1e21_V_per_m2": 2.73, "asymmetry": 0.03, "isotope": "2H", "quadrupole_coupling_size_MHz": 0.189, "highest_NQR_line_MHz": 0.143}, "H4": {"Vzz_1e21_V_per_m2": 2.82, "asymmetry": 0.06, "isotope": "2H", "quadrupole_coupling_size_MHz": 0.195, "highest_NQR_line_MHz": 0.149}, "H5": {"Vzz_1e21_V_per_m2": 2.73, "asymmetry": 0.03, "isotope": "2H", "quadrupole_coupling_size_MHz": 0.188, "highest_NQR_line_MHz": 0.143}, "H6": {"Vzz_1e21_V_per_m2": 2.79, "asymmetry": 0.02, "isotope": "2H", "quadrupole_coupling_size_MHz": 0.192, "highest_NQR_line_MHz": 0.145}, "H7": {"Vzz_1e21_V_per_m2": 2.8, "asymmetry": 0.02, "isotope": "2H", "quadrupole_coupling_size_MHz": 0.194, "highest_NQR_line_MHz": 0.146}, "H8": {"Vzz_1e21_V_per_m2": 2.85, "asymmetry": 0.03, "isotope": "2H", "quadrupole_coupling_size_MHz": 0.197, "highest_NQR_line_MHz": 0.149}, "H9": {"Vzz_1e21_V_per_m2": 2.67, "asymmetry": 0.02, "isotope": "2H", "quadrupole_coupling_size_MHz": 0.184, "highest_NQR_line_MHz": 0.139}, "H10": {"Vzz_1e21_V_per_m2": 2.89, "asymmetry": 0.06, "isotope": "2H", "quadrupole_coupling_size_MHz": 0.199, "highest_NQR_line_MHz": 0.152}, "H11": {"Vzz_1e21_V_per_m2": 2.88, "asymmetry": 0.03, "isotope": "2H", "quadrupole_coupling_size_MHz": 0.199, "highest_NQR_line_MHz": 0.151}, "H12": {"Vzz_1e21_V_per_m2": 2.7, "asymmetry": 0.03, "isotope": "2H", "quadrupole_coupling_size_MHz": 0.186, "highest_NQR_line_MHz": 0.141}, "H13": {"Vzz_1e21_V_per_m2": 2.93, "asymmetry": 0.22, "isotope": "2H", "quadrupole_coupling_size_MHz": 0.202, "highest_NQR_line_MHz": 0.163}, "H14": {"Vzz_1e21_V_per_m2": 2.73, "asymmetry": 0.07, "isotope": "2H", "quadrupole_coupling_size_MHz": 0.188, "highest_NQR_line_MHz": 0.145}, "H15": {"Vzz_1e21_V_per_m2": 2.7, "asymmetry": 0.04, "isotope": "2H", "quadrupole_coupling_size_MHz": 0.187, "highest_NQR_line_MHz": 0.142}, "H16": {"Vzz_1e21_V_per_m2": 2.65, "asymmetry": 0.07, "isotope": "2H", "quadrupole_coupling_size_MHz": 0.183, "highest_NQR_line_MHz": 0.141}, "H17": {"Vzz_1e21_V_per_m2": 2.77, "asymmetry": 0.02, "isotope": "2H", "quadrupole_coupling_size_MHz": 0.191, "highest_NQR_line_MHz": 0.144}, "O1": {"Vzz_1e21_V_per_m2": 11.9, "asymmetry": 0.06, "isotope": "17O", "quadrupole_coupling_size_MHz": 7.39, "highest_NQR_line_MHz": 2.21}, "O2": {"Vzz_1e21_V_per_m2": 16.6, "asymmetry": 0.93, "isotope": "17O", "quadrupole_coupling_size_MHz": 10.3, "highest_NQR_line_MHz": 2.75}, "O3": {"Vzz_1e21_V_per_m2": 11.5, "asymmetry": 0.13, "isotope": "17O", "quadrupole_coupling_size_MHz": 7.14, "highest_NQR_line_MHz": 2.14}, "O4": {"Vzz_1e21_V_per_m2": 15.9, "asymmetry": 0.38, "isotope": "17O", "quadrupole_coupling_size_MHz": 9.86, "highest_NQR_line_MHz": 2.88}, "O5": {"Vzz_1e21_V_per_m2": -14.6, "asymmetry": 0.09, "isotope": "17O", "quadrupole_coupling_size_MHz": 9.01, "highest_NQR_line_MHz": 2.7}, "N": {"Vzz_1e21_V_per_m2": -10.7, "asymmetry": 0.39, "Vzz_axis": "at 73° to the line to its nearest atom, an H", "isotope": "14N", "quadrupole_coupling_size_MHz": 5.28, "highest_NQR_line_MHz": 4.47}, "S": {"Vzz_1e21_V_per_m2": 6.36, "asymmetry": 0.82, "isotope": "33S", "quadrupole_coupling_size_MHz": 10.7, "highest_NQR_line_MHz": 5.9}}}, "ground_state": {"method": "r²SCAN+rVV10", "program": "dft", "energy_above_hull_meV_per_atom": 204, "magnetic_order": "none"}, "notes_on_the_results": {"notes": ["By Löwdin's projections, N's p orbital along the axis of Vzz holds 1.75 electrons, and the two across it 1.25 each on average. These counts move charge from anions to cations, so they compare only between sites with like neighbours, and to about 0.03 electron. In our tests such counts followed large changes of a gradient, but not always those of about 10%.", "Where the asymmetry is near 1, Vzz's sign and axis say little.", "The remaining notes are on the crystal's structure and ground state.", "Its volume ends 6% smaller than in the measured structure from which it began. The calculation leaves out thermal and zero-point expansion."]}, "run_times": {"this_property": ["r²SCAN+rVV10 single point with electric field gradients (68 atoms, 80 k-points): 28 s on 16 vCPUs (AMD EPYC).", "r²SCAN+rVV10 single point (68 atoms, 80 k-points): 43 s on 16 vCPUs (AMD EPYC).", "Together these used 19 vCPU-minutes."]}}